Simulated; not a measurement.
{"formula": "PbVO(PO4)", "space_group": "P-1", "property": "altermagnetism and spin splitting", "method": {"name": "r²SCAN+U (U = 1 eV on V)", "program": "dft", "known_error": "Its classing of a given order agreed with a second analysis for all 137 antiferromagnets in our tests, so it is as sure as the calculated order and structure."}, "notes": ["These values belong to the calculated collinear order, which may well not be the real one, and another order would have others.", "The values leave out spin–orbit coupling.", "The remaining notes are on the crystal's structure and ground state.", "In our tests on oxides, the gap in r²SCAN with a U missed measured ones by 0.5 eV on average, and was about as often too wide as too narrow.", "r²SCAN+U can choose the wrong magnetic order, or give one to a crystal that really has none."], "structure": {"cell": {"a": 5.333, "b": 6.626, "c": 6.904, "alpha": 114.02, "beta": 107.24, "gamma": 95.27}, "sites": [["Pb", "2i", 0.0966, 0.2901, 0.0452], ["V", "2i", 0.3415, 0.8653, 0.7423], ["P", "2i", 0.3185, 0.3078, 0.6042], ["O", "2i", 0.0663, 0.2557, 0.3935], ["O", "2i", 0.267, 0.161, 0.7188], ["O", "2i", 0.2852, 0.9996, 0.0413], ["O", "2i", 0.3811, 0.5625, 0.7749], ["O", "2i", 0.4363, 0.7383, 0.4669]], "relaxed_in": "r²SCAN+U (U = 1 eV on V)", "starting_structure": "a calculated one from the Open Quantum Materials Database"}, "values": {"is_altermagnet": false, "largest_spin_moment_within_a_sphere_μB": 1.53}, "ground_state": {"method": "r²SCAN+U", "program": "dft", "energy_above_hull_meV_per_atom": 4, "magnetic_order": "antiferromagnetic"}, "notes_on_the_results": {"notes": ["In the calculated order, spins are opposed in all of the V–V pairs at 3.07 Å. The real crystal's pattern can be another.", "It isn't an altermagnet, since an inversion takes one spin's atoms to the other's, which makes the two spins' bands the same at every k-point. None of the orders that were searched is one."]}}